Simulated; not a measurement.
{"formula": "SrMnSn", "space_group": "P4/nmm", "property": "altermagnetism and spin splitting", "method": {"name": "r²SCAN", "program": "dft", "known_error": "Its classing of a given order agreed with a second analysis for all 137 antiferromagnets in our tests, so it is as sure as the calculated order and structure."}, "notes": ["In the calculated order, spins are opposed in all of the Mn–Mn pairs at 3.31 Å and in none at 4.68 Å. The real crystal's pattern can be another.", "The values leave out spin–orbit coupling.", "The remaining notes are on the crystal's structure and ground state.", "The ground state's two gaps alone don't show whether spin–orbit coupling has inverted the bands.", "r²SCAN can choose the wrong magnetic order, or give one to a crystal that really has none."], "caution": "The crystal's structure or ground state is in some doubt; see the notes after the results.", "structure": {"origin_choice": 2, "cell": {"a": 4.675, "c": 7.704}, "sites": [["Sr", "2c", 0.25, 0.25, 0.3255], ["Mn", "2a", 0.75, 0.25, 0], ["Sn", "2c", 0.25, 0.25, 0.7891]], "relaxed_in": "r²SCAN", "starting_structure": "a measured one from the Crystallography Open Database"}, "values": {"is_altermagnet": false, "largest_spin_moment_within_a_sphere_μB": 4.23}, "ground_state": {"method": "r²SCAN", "program": "dft", "energy_above_hull_meV_per_atom": 0, "magnetic_order": "antiferromagnetic"}, "notes_on_the_results": {"notes": ["It isn't an altermagnet, since a translation takes one spin's atoms to the other's, which makes the two spins' bands the same at every k-point. None of the orders that were searched is one.", "The remaining notes are on the crystal's structure and ground state.", "Calculated moments can open a gap as narrow as this crystal's in one that is really a metal, as r²SCAN's do in TaSe₂, though a real gap may also be wider."]}}